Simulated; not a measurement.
{"material": "GaSb/CdSe on GaSb(110)", "family": "junctions between semiconductors of different families", "design": {"substrate": "GaSb", "face": "110", "first": "GaSb", "second": "CdSe"}, "junction": "GaSb/CdSe on GaSb(110)", "substrate": "GaSb", "face": "110", "method": "VASP. Each layer is strained to the substrate's lattice and relaxed in r²SCAN+rVV10. Its band edges are HSE06's, plus the shift that spin–orbit coupling gives the valence edge in r²SCAN. A superlattice of the two, relaxed in r²SCAN, lines them up. An alloy's conduction edge is the centre of its lowest unfolded valley.", "check_against_measurements": {"summary": "Against 14 measured junctions between families, the barrier for holes missed by 0.38 eV on average and by up to 0.75. Ten have germanium or its tin alloy as one side, six of them from one laboratory, and all ten steps came out too large in size. Only two join a III–V to a II–VI, and both came out about 0.2 eV too small. The other two, with silicon and copper chloride, came out 0.6 eV too small, and silicon-rich layers were left out of these rules after that was seen. Ten were measured on (001), where the offset depends on the interface's make-up, and all were calculated on (110). Barriers for electrons missed by 0.34 on average, their changes were no better than predicting none, and the gaps weren't scored.", "properties": {"barrier for holes": {"bar": "missed, with values 0.38 eV off on average against a bar of 0.34, though its error in a change is 0.17 where predicting no change has 0.49", "least_change_taken_as_resolved": "0.65 eV"}}, "failed": {"barrier for electrons": "an error in a change of 0.34 eV, against a bar of 0.17 and 0.33 for predicting no change"}}, "limits": "The atoms are at rest and the interfaces abrupt. Each layer is taken as coherent and uniform, whether or not it could be grown so. This method's gaps are mostly too small, by up to about 0.3 eV in cubic III–V compounds, 0.5 in cubic II–VI ones and 0.9 in ZnO, so it can close a narrow gap that is really open. Real interfaces between families mix and dope each other, which is left out.", "definition": "A barrier is the step in energy that a carrier meets in passing from the first layer into the second, as the mean of the superlattice's two interfaces. For electrons it is the second layer's conduction edge less the first's, and for holes the first layer's valence edge less the second's.", "barriers_eV": {"HSE06": {"electrons": -0.679, "holes": 1.369}, "HSE06 with spin–orbit coupling": {"electrons": -0.679, "holes": 1.474}}, "alignment_as_calculated": "of type III (a broken gap), with electrons in the second layer and holes in the first, whose edges overlap by 0.09 eV (within the method's error of touching)", "first_layer": {"material": "GaSb", "cell": "four atoms", "unstrained_a_by_Vegards_law_A": 6.109, "mean_strain_in_plane_percent": 0.0, "strain_along_growth_axis_percent": 0.0, "mean_tensile_stress_in_plane_GPa": -0.1, "mean_bond_lengths_A": {"Ga–Sb": 2.645}, "band_gap_eV": {"HSE06": 0.815, "HSE06 with spin–orbit coupling": 0.593}, "HSE06_valleys_above_conduction_edge_eV": {"Γ": [-0.0], "L": [0.19, 0.19, 0.19, 0.19], "Δ": [0.55, 0.55, 0.55], "X": [0.6, 0.6, 0.6]}, "r2SCAN_splitting_of_top_two_valence_bands_eV": 0.0, "structure_before_relaxing": {"cell_A": [[4.32, 0.0, 0.0], [0.0, 6.109, 0.0], [0.0, 0.0, 4.32]], "symbols": ["Ga", "Sb", "Ga", "Sb"], "positions_A": [[0.0, 0.0, 1.08], [0.0, 1.527, 3.24], [2.16, 3.054, 3.24], [2.16, 4.582, 1.08]]}, "structure_after_relaxing": {"cell_A": [[4.32, 0.0, 0.0], [0.0, 6.109, 0.0], [0.0, 0.0, 4.32]], "symbols": ["Ga", "Sb", "Ga", "Sb"], "positions_A": [[0.0, 0.0, 1.08], [0.0, 1.527, 3.24], [2.16, 3.054, 3.24], [2.16, 4.582, 1.08]]}}, "second_layer": {"material": "CdSe", "cell": "four atoms", "unstrained_a_by_Vegards_law_A": 6.115, "mean_strain_in_plane_percent": -0.1, "strain_along_growth_axis_percent": 0.06, "mean_tensile_stress_in_plane_GPa": -0.1, "mean_bond_lengths_A": {"Cd–Se": 2.647}, "band_gap_eV": {"HSE06": 1.505, "HSE06 with spin–orbit coupling": 1.389}, "HSE06_valleys_above_conduction_edge_eV": {"Γ": [0.0], "L": [1.85, 1.85, 1.85, 1.85], "X": [2.47, 2.47, 2.47], "Δ": [2.58, 2.58, 2.57]}, "r2SCAN_splitting_of_top_two_valence_bands_eV": 0.003, "structure_before_relaxing": {"cell_A": [[4.32, 0.0, 0.0], [0.0, 6.109, 0.0], [0.0, 0.0, 4.327]], "symbols": ["Cd", "Se", "Cd", "Se"], "positions_A": [[0.0, 0.0, 1.082], [0.0, 1.527, 3.245], [2.16, 3.054, 3.245], [2.16, 4.582, 1.082]]}, "structure_after_relaxing": {"cell_A": [[4.32, 0.0, 0.0], [0.0, 6.109, 0.0], [0.0, 0.0, 4.327]], "symbols": ["Cd", "Se", "Cd", "Se"], "positions_A": [[0.0, 0.0, 1.082], [0.0, 1.527, 3.245], [2.16, 3.054, 3.245], [2.16, 4.582, 1.082]]}}, "superlattice_before_relaxing": {"cell_A": [[4.32, 0.0, 0.0], [0.0, 6.109, 0.0], [0.0, 0.0, 34.585]], "symbols": ["Ga", "Sb", "Ga", "Sb", "Ga", "Sb", "Ga", "Sb", "Ga", "Sb", "Ga", "Sb", "Ga", "Sb", "Ga", "Sb", "Cd", "Se", "Cd", "Se", "Cd", "Se", "Cd", "Se", "Cd", "Se", "Cd", "Se", "Cd", "Se", "Cd", "Se"], "positions_A": [[0.0, -0.0, 1.08], [0.0, 1.527, 3.24], [2.16, 3.054, 3.24], [2.16, 4.582, 1.08], [0.0, -0.0, 5.4], [0.0, 1.527, 7.56], [2.16, 3.054, 7.56], [2.16, 4.582, 5.4], [0.0, -0.0, 9.719], [0.0, 1.527, 11.879], [2.16, 3.054, 11.879], [2.16, 4.582, 9.719], [0.0, -0.0, 14.039], [0.0, 1.527, 16.199], [2.16, 3.054, 16.199], [2.16, 4.582, 14.039], [0.0, -0.0, 18.361], [0.0, 1.527, 20.524], [2.16, 3.054, 20.524], [2.16, 4.582, 18.361], [0.0, -0.0, 22.687], [0.0, 1.527, 24.85], [2.16, 3.054, 24.85], [2.16, 4.582, 22.687], [0.0, -0.0, 27.014], [0.0, 1.527, 29.177], [2.16, 3.054, 29.177], [2.16, 4.582, 27.014], [0.0, -0.0, 31.34], [0.0, 1.527, 33.503], [2.16, 3.054, 33.503], [2.16, 4.582, 31.34]]}, "superlattice_after_relaxing": {"cell_A": [[4.32, 0.0, 0.0], [0.0, 6.109, 0.0], [0.0, 0.0, 34.585]], "symbols": ["Ga", "Sb", "Ga", "Sb", "Ga", "Sb", "Ga", "Sb", "Ga", "Sb", "Ga", "Sb", "Ga", "Sb", "Ga", "Sb", "Cd", "Se", "Cd", "Se", "Cd", "Se", "Cd", "Se", "Cd", "Se", "Cd", "Se", "Cd", "Se", "Cd", "Se"], "positions_A": [[-0.0, 0.127, 1.108], [-0.0, 1.742, 3.211], [2.16, 3.271, 3.274], [2.16, 4.736, 1.097], [-0.0, 0.206, 5.369], [-0.0, 1.733, 7.535], [2.16, 3.259, 7.583], [2.16, 4.789, 5.429], [-0.0, 0.204, 9.691], [0.0, 1.732, 11.849], [2.16, 3.258, 11.906], [2.16, 4.787, 9.74], [-0.0, 0.214, 14.005], [-0.0, 1.68, 16.182], [2.16, 3.18, 16.17], [2.16, 4.794, 14.066], [-0.0, -0.098, 18.298], [0.0, 1.311, 20.552], [2.16, 2.834, 20.485], [2.16, 4.417, 18.32], [0.0, -0.209, 22.718], [0.0, 1.319, 24.873], [2.16, 2.854, 24.824], [2.16, 4.368, 22.652], [0.0, -0.201, 27.043], [0.0, 1.313, 29.215], [2.16, 2.845, 29.148], [2.16, 4.374, 26.994], [0.0, -0.22, 31.38], [-0.0, 1.364, 33.544], [2.16, 2.958, 33.568], [2.16, 4.367, 31.313]]}, "run_times": ["r²SCAN+rVV10 relaxation of a strained layer in VASP, 2 runs (4 atoms): 61 to 118 s each on 16 vCPUs (AMD EPYC, Intel Xeon).", "r²SCAN and HSE06 levels of a strained layer in VASP, 2 runs (4 atoms): 101 to 167 s each on 16 vCPUs (Intel Xeon).", "r²SCAN levels of a strained layer, without and with spin–orbit coupling, in VASP, 2 runs (4 atoms): 48 to 142 s each on 16 vCPUs (AMD EPYC, Intel Xeon).", "r²SCAN relaxation of the superlattice in VASP (32 atoms): 1,877 s on 16 vCPUs (AMD EPYC)."]}